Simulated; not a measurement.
{"title": "Diffusion of Ru through Ta₂N, by Ta vacancies", "series": ["Guests in Ta₂N, on the Ta site", "Ru in conducting nitrides, on a metal's site"], "method": "Plane-wave PAW DFT in our DFT code, in a neutral periodic cell of the ideal crystal, of fixed size, at 0 K, with no zero-point energy or spin–orbit coupling. The learned potential PET-OMat-S 1.0 proposed starting structures, and gives none of the values. r²SCAN relaxed them with quicker settings: a 2×2×2 k-mesh, a smearing of 0.2 eV, coarser grids, larger cores for a host's late metals, and plane waves that fade out around 390 eV. r²SCAN's energies are single points at those structures, on a 6×6×6 mesh (interpolated from a coarser one) with that cutoff at 510 eV and a search for lower electronic and magnetic states, and are extrapolated from a smearing of 0.1 eV to none. PBEsol, RPBE and optB86b-vdW gave single points on the coarse mesh, with spin only where r²SCAN has moments and with those structures stretched to each one's own lattice, and take r²SCAN's correction for the mesh. Tantalum has 13 valence electrons.", "search": "The potential found 23 forms and tried 87 paths between them. r²SCAN then made 16 relaxations, screened the saddles that could matter by single points, and made 9 climbing-image elastic bands, from bent starts. No saddle's vibrations were calculated. The search allows one vacancy, within 5.5 Å of the guest, and at most one host atom on a wrong site, so it leaves out clusters of vacancies. This is diffusion through the perfect lattice, while in a real film grain boundaries are often much faster.", "definitions": "The migration barrier is the highest saddle of the lowest path found on which the guest can travel without end, over the defect's lowest form. The pair has to travel as a whole, so the vacancy must also get round the guest, or leave it and come back. A binding energy is positive where the two attract. The activation energies are the highest saddle over the lone guest on its site, with and without the cost of making the vacancy, and hold at low temperature while few guests are paired. But where a vacancy costs less than the binding energy, most guests on these sites are paired in equilibrium, so the one with equilibrium vacancies counts from the pair, and equals the migration barrier. Clusters aren't allowed for. A guest that prefers another sort of site has to pay that difference too. A removed host atom goes to a reservoir at either of two limits. Each is where the host meets that pure element (body-centred cubic Ta; N₂ gas) or, if that comes first, where the other element's vacancies cost nothing. Each method has its own limits, which are named as in r²SCAN. These are outer bounds, which ignore antisites, the host's other compounds and any that the guest would form. A relaxation volume is by how much the defect would swell the crystal at a fixed shape (which the bulk modulus also assumes), and directions are on the conventional cell's three axes.", "known_errors": "Against measurements, the main method's activation energies with equilibrium vacancies, taken at a pure element's chemical potential or midway between the two and not at these records' narrower limits, were 51% off on average (2.25 eV, and at worst 101% too high, for Mo in MoSi₂) for 10 cases in TiC, ZrC, NbC, NiAl, MoSi₂, TiSi₂, CoSi₂ and TiN, and 9 were too high. That misses our mark for the values. The other functionals erred alike. The cell's size and the search's limits explain a part. The rest, which wasn't tested, is probably that real samples are off stoichiometry, and diffuse by clusters of defects or along boundaries. So diffusion in a real film may be many decades faster. The barrier wasn't checked apart from the other terms. In tests, a final mesh 1.6 times as dense moved 9 barriers by 0.01 eV on average (0.4% of their size, and 0.03 eV at most), and 21 vacancies' formation energies by 0.03 eV on average (1.4% of their size, and 0.13 eV at most). Cells of twice the size moved 14 barriers by 0.09 eV on average (3.0% of their size, and 0.39 eV at most), and 12 vacancies' formation energies by 0.07 eV on average (2.3% of their size, and 0.29 eV at most). VASP in our DFT code's place moved 7 barriers by 0.01 eV on average (0.3% of their size, and 0.02 eV at most), and 4 vacancies' formation energies by 0.01 eV on average (0.3% of their size, and 0.02 eV at most). The search can miss a lower path or form. Of 53 routes that a test searched again, twice as hard and with other potentials, 4 ended with a saddle or a resting form over 0.1 eV lower, and 2 with one that much higher, by up to 23% of the barrier. Binding energies are less sure in proportion. The denser mesh moved 7 of them by 0.03 eV on average (9% of their size, and 0.06 eV at most), and the larger cells moved 10 by 0.04 eV (10%, and 0.14 eV at most).", "host": {"name": "Ta₂N", "structure": "ε-Fe₂N type, a hexagonal metal with half its octahedral holes filled", "space_group": "P-31m (162)", "r²SCAN lattice constants, Å": [5.29, 5.29, 4.931], "r²SCAN bulk modulus, GPa": 298, "supercell": "108 sites, at least 11.67 Å from their images", "formation energy, eV per atom": {"r²SCAN": -1.03, "PBEsol": -1.06, "RPBE": -0.78, "optB86b-vdW": -1.03}, "r²SCAN mean Bader charges, e": {"Ta": 0.93, "N": -1.86}, "r²SCAN chemical potentials, in eV from the pure elements'": {"Ta-rich": {"Ta": 0.0, "N": -3.09}, "N-rich": {"Ta": -1.54, "N": 0.0}}}, "values": {"migration barrier, eV": {"r²SCAN": 3.44, "PBEsol": 3.41, "RPBE": 3.26, "optB86b-vdW": 3.31}, "vacancy's formation energy, eV": {"against pure Ta": {"r²SCAN": 2.55, "PBEsol": 2.77, "RPBE": 2.24, "optB86b-vdW": 2.67}, "Ta-rich": {"r²SCAN": 2.55, "PBEsol": 2.77, "RPBE": 2.24, "optB86b-vdW": 2.67}, "N-rich": {"r²SCAN": 1.0, "PBEsol": 1.18, "RPBE": 1.06, "optB86b-vdW": 1.12}}, "activation energy with equilibrium vacancies, eV": {"Ta-rich": {"r²SCAN": 5.37, "PBEsol": 5.61, "RPBE": 4.93, "optB86b-vdW": 5.42}, "N-rich": {"r²SCAN": 3.83, "PBEsol": 4.03, "RPBE": 3.75, "optB86b-vdW": 3.87}}, "binding energy of the lowest pair, eV": {"r²SCAN": 0.61, "PBEsol": 0.57, "RPBE": 0.57, "optB86b-vdW": 0.55}, "activation energy at a fixed concentration of vacancies, eV": {"r²SCAN": 2.83, "PBEsol": 2.85, "RPBE": 2.69, "optB86b-vdW": 2.75}, "r²SCAN binding energy of a pair 5.29 Å apart, partly with the quicker settings, eV": 0.08, "the path's highest hop that moves the guest": {"in which": "the guest moves 3.32 Å", "its top over the lowest pair, eV": {"r²SCAN": 2.69, "PBEsol": 3.06, "RPBE": 2.68, "optB86b-vdW": 2.86}}, "directions": "That barrier is for travel within the (0 0 1) plane or any equivalent. A vacancy that goes further than 5.5 Å from the guest wasn't tried, and might open more directions at that barrier.", "migration barrier in all three dimensions (an upper bound), eV": {"r²SCAN": 3.62, "PBEsol": 3.68, "RPBE": 3.42, "optB86b-vdW": 3.54}, "agreement": "r²SCAN, PBEsol, RPBE and optB86b-vdW put the migration barrier from 3.26 to 3.44 eV, a spread of 5% of r²SCAN's value."}, "rates": {"about": "Each is log₁₀ of a rate in s⁻¹, as ν exp(−E/kT) with that functional's energy. ν is 3.2 THz, the frequency in a sine-shaped well of the limiting hop's r²SCAN height, length and mass. That leaves out the entropy and the number of equivalent hops, which can add two or more decades, and an error of 0.1 eV is 0.75 decades at 400 °C.", "one pair's passages over the highest saddle": {"100 °C": {"r²SCAN": -33.9, "PBEsol": -33.6, "RPBE": -31.5, "optB86b-vdW": -32.2}, "400 °C": {"r²SCAN": -13.2, "PBEsol": -13.0, "RPBE": -11.9, "optB86b-vdW": -12.3}, "800 °C": {"r²SCAN": -3.6, "PBEsol": -3.5, "RPBE": -2.8, "optB86b-vdW": -3.0}}}, "the lowest form, in r²SCAN": {"form": "The guest is on a site of Ta, 0.17 Å from its centre. Empty site: Ta (3.2 Å from the guest).", "guest's nearest atoms' distances, Å": {"N": [2.08, 2.15, 2.15]}, "guest's Bader charge, e": -0.23, "guest's Bader volume, Å³": 18.3, "guest's moment, μB": 0.0, "relaxation volume, Å³": -6.6, "atoms around the guest (x y z from it, Å)": "N 1.59 0.00 1.34; N -0.99 1.53 -1.14; N -0.99 -1.53 -1.14; Ta 2.49 1.49 0.10; Ta 2.49 -1.49 0.10; Ta 0.74 1.53 -2.41; Ta 0.74 -1.53 -2.41; Ta -0.17 2.99 0.12; Ta -0.17 -2.99 0.12; Ta -1.89 0.00 -2.36; Ta 0.68 1.51 2.54; Ta 0.68 -1.52 2.54; Ta -2.76 1.49 0.13; Ta -2.76 -1.49 0.13"}, "the highest saddle, in r²SCAN": {"on a hop in which": "an atom of Ta moves 2.99 Å", "that atom's nearest atoms' distances, Å": {"N": [2.02, 2.46, 2.58], "Ru": [2.51]}, "guest's nearest atoms' distances, Å": {"N": [2.11, 2.12, 2.15], "Ta": [2.51]}, "guest's Bader charge, e": -0.36, "guest's Bader volume, Å³": 16.4, "guest's moment, μB": 0.0, "relaxation volume, Å³": -3.9, "atoms around the guest (x y z from it, Å)": "N -1.02 1.53 -1.05; N 1.52 -0.01 1.49; N -1.02 -1.56 -1.07; Ta -0.71 -0.63 2.32; Ta 2.45 1.47 0.20; Ta 2.41 -1.52 0.31; Ta 0.73 1.53 -2.33; Ta 0.73 -1.58 -2.32; Ta -1.92 -0.01 -2.26; Ta -0.18 2.99 0.22; Ta -0.21 -3.01 0.21; Ta -2.78 1.48 0.24; Ta -2.78 -1.50 0.22; Ta 0.80 1.59 2.63"}, "path": {"about": "Energies here are r²SCAN's with the quicker settings, over form A, which is the lowest with the final ones. These hops can be repeated without end, and each round advances the guest by 2.65 Å along [1 1 0] on average.", "forms": {"A": {"energy, eV": 0.0, "form": "The guest is on a site of Ta, 0.17 Å from its centre. Empty site: Ta (3.2 Å from the guest)."}, "B": {"energy, eV": 0.59, "form": "The guest is on a site of Ta, 0.15 Å from its centre. Empty site: Ta (3.0 Å from the guest)."}}, "hops": [{"from": "A", "to": "B", "in which": "an atom of Ta moves 2.99 Å", "top, eV": 3.4}, {"from": "B", "to": "B", "in which": "the guest moves 2.93 Å", "top, eV": 1.59}, {"from": "B", "to": "A", "in which": "an atom of Ta moves 2.99 Å", "top, eV": 3.4}, {"from": "A", "to": "A", "in which": "the guest moves 3.32 Å", "top, eV": 2.63}]}, "run_times": ["r²SCAN relaxation of the perfect supercell, in our DFT code (108 atoms): 62 s on 16 vCPUs (AMD EPYC).", "r²SCAN single points at the full cutoff, on the fine mesh with a search for lower electronic states, and on the coarse mesh, in our DFT code, 10 runs (107 to 108 atoms): 316 to 627 s each on 32 vCPUs (AMD EPYC, Intel Xeon).", "single points in PBEsol, RPBE, optB86b-vdW, in our DFT code, 4 runs (107 to 108 atoms): 112 to 2,679 s each on 8 vCPUs (AMD EPYC).", "relaxations of a reference crystal or molecule in each functional, in our DFT code, 8 runs (1 to 9 atoms): 5 to 60 s each on 8 vCPUs (AMD EPYC).", "a search for forms and paths with the learned potential PET-OMat-S 1.0, which only proposes structures (107 atoms): 757 s on 8 vCPUs (AMD EPYC).", "a stretch of the search for the lowest path, which is many r²SCAN relaxations and elastic bands, in our DFT code, 6 runs (107 atoms): 248 to 3,456 s each on 16 vCPUs (AMD EPYC).", "single points in HSE06, in our DFT code (107 atoms): 58 s on one H200.", "a search for single sites' forms with the learned potential PET-OMat-S 1.0, which only proposes structures, 2 runs (107 to 108 atoms): 81 to 506 s each on 4 vCPUs (AMD EPYC).", "r²SCAN relaxations of one site, in our DFT code, 2 runs (107 to 108 atoms): 264 to 444 s each on 8 vCPUs (AMD EPYC)."]}